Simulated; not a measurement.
{"formula": "Sc6SiSe2S3", "space_group": "C2/m", "property": "optical response and colour of a metal", "method": {"name": "r²SCAN", "program": "dft", "known_error": "In our tests on 21 metals, its reflectance near 633 nm missed the measured one by 4 percentage points in the median, but by 19 to 28 in copper, TiN and AuAl₂, and in an earlier test by 38 in VN."}, "notes": ["The spectrum is that of independent particles, without local fields or spin–orbit coupling. The free electrons' damping isn't calculated, but taken as 0.1 eV. The transitions between bands are smeared by 0.1 eV, and their lifetimes, which would smooth peaks and dips, are left out.", "A reflectance is a flat surface's at normal incidence, and the colour is that of its mirror reflection in daylight. They and ε are means over polarisations. The film is free-standing and has that mean ε, and the sunlight is AM1.5G. The sphere is far smaller than the wavelength, and a value for a range is a mean over photon energy. The dip is the lowest clear local minimum from 390 to 750 nm, and its place is only rough.", "The lowest plasmon is taken as the first energy at which ε₁ rises through zero with an ε₂ under 2, or under 5 if that zero is sharp. The strongest peak of energy loss can lie far higher. Over 8 eV ε₁ often grazes zero, so the plasmon can be many eV wide, and another zero could have counted. Its energy hasn't been tested against measurement."], "structure": {"cell": {"a": 6.551, "b": 11.356, "c": 6.531, "beta": 109.51}, "sites": [["Sc", "4i", 0.2315, 0, 0.7421], ["Sc", "8j", 0.2449, 0.1583, 0.2595], ["Si", "2a", 0, 0, 0], ["Se", "4g", 0, 0.3334, 0], ["S", "2d", 0, 0.5, 0.5], ["S", "4h", 0, 0.1707, 0.5]], "relaxed_in": "r²SCAN", "starting_structure": "a calculated one from the Alexandria database"}, "values": {"unscreened_plasma_energy_of_free_electrons_eV": 3.95, "least_unscreened_plasma_energy_over_polarisations_eV": 3.66, "polarisation_of_plasmon_and_onset": "in the direction in which the crystal conducts best", "lowest_plasmon_eV": 18.78, "interband_onset_eV": null, "reflectance_percent": {"450 nm": 30, "550 nm": 30, "633 nm": 24, "650 nm": 23}, "permittivity_at_633_nm": {"ε1": 3.2, "ε2": 5.2}, "dip_in_reflectance": {"wavelength_nm": 670, "reflectance_percent": 23}, "interband_ε2": {"0.5 eV": 60, "0.75 eV": 22, "1 eV": 7.9, "1.25 eV": 4.5, "1.5 eV": 3.5, "2 eV": 5.4, "3 eV": 7.2, "5 eV": 6.5}, "colour_CIELAB": {"L*": 61, "a*": -4, "b*": -3, "C*": 5}, "sunlight_absorbed_by_an_opaque_piece_percent": 51, "daylight_through_a_10_nm_film_percent": 52, "width_of_hyperbolic_range_eV": 0.0, "absorption_of_a_small_sphere_in_water_um2_per_um3": {"400 to 700 nm": 20, "700 to 1350 nm": 19}, "mean_interband_ε2_from_800_to_2500_nm": 15}, "ground_state": {"method": "r²SCAN", "program": "dft", "energy_above_hull_meV_per_atom": 21, "magnetic_order": "none"}, "notes_on_the_results": {"notes": ["The free electrons' plasma energy is 3.95 eV (4.4 at 36° from c, 3.8 along b and 3.7 at 17° from a). The plasmon is given for light polarised in the direction in which the crystal conducts best. That polarisation's ε₁ first rises through zero at 1.70 eV, but with an ε₂ of 3.7 that is too damped to count as a plasmon. With such a loss a zero counts only if its width is under a fifth of its energy, and this one's width is 0.48 eV. The lowest zero that is sharp, or has little loss, is the plasmon at 18.78 eV.", "Up to 8 eV, the mean ε₂ of the transitions between bands has local peaks of 7.7 at 2.5 eV and 7.4 at 6.1 eV. For light polarised in the direction in which the crystal conducts best, the ε₂ of the transitions between bands is already over 1 at 0.3 eV, the lowest energy that is looked at, so no onset is given. A clear window, in which it stays under 1 just above the plasmon, is looked for only where the plasmon lies under 5 eV.", "At 633 nm, depending on the polarisation, the reflectance runs from 22 to 26%, a contrast of 4 points.", "Between 0.5 and 5 eV, a small sphere of it in water absorbs with its most prominent peak at 1.52 eV, where its cross-section for each volume is 40 μm² per μm³ and ε is −3.7 + 3.7i for the polarisation that absorbs most. The sphere's plasmon needs ε₁ near −3.5 and a small ε₂.", "From 7.78 eV to 8 eV, the highest that is looked at, ε₁ is negative for one polarisation and positive for another, and that is the widest of several such stretches. But to count as hyperbolic it has to be larger in size than ε₂ in both, and no such range is 0.05 eV wide. Within that stretch it comes nearest at 7.83 eV, where ε is −0.22 + 6.0i at 32° from a and 0.21 + 5.5i at 52° from c."]}, "run_times": {"this_property": ["r²SCAN single point with independent-particle optics (12 atoms, 288 k-points, 144-point k-mesh for the optics, 158 bands, k·p interpolation between the k-points): 55 s on 16 vCPUs (AMD EPYC)."]}}